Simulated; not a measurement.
{"formula": "ScHfNi2Ga4", "space_group": "Amm2", "property": "relaxed structure and formation energy", "method": {"name": "r²SCAN", "program": "dft", "known_error": "On alloys and other crystals with few anions or none in our tests, it missed measured formation enthalpies by 0.05 eV per atom and volumes by 1.5% on average. Its competing phases and elements may have used one too. Put on one zero, their energies agreed within 0.13 meV per atom in nine of ten, but about one magnetic run in fifty ended in another state."}, "notes": ["A learned potential took the relaxation's first steps, and DFT finished it. No distortion of lower symmetry was looked for, except any that an order of spins or orbitals brings, so the crystal may be unstable against one.", "The values with spin–orbit coupling rest on a further run, with no atom moved. All the others leave it out.", "The hull is built from a list of measured and predicted phases of these elements, in the same method. Most of those were relaxed by a learned potential and then loosely by DFT, which in a few left the potential's cell as it was.", "In our tests the cohesive energies of 22 transition metals missed by 0.4 eV per atom on average, and a compound carries its elements' errors in proportion.", "The states at the Fermi level are averaged over about 0.1 eV.", "A label such as Ni1 counts that element's sites, in the structure's order.", "Our list of phases has no other structure of this formula, so none was compared."], "structure": {"cell": {"a": 6.32, "b": 4.033, "c": 9.469}, "sites": [["Sc", "2a", 0, 0, 0], ["Hf", "2b", 0.5, 0, 0.1517], ["Ni", "2a", 0, 0, 0.2808], ["Ni", "2b", 0.5, 0, 0.8706], ["Ga", "4c", 0.201, 0, 0.7109], ["Ga", "4c", 0.2994, 0, 0.4401]], "relaxed_in": "r²SCAN", "before_relaxation": {"source": "a calculated one from the Open Quantum Materials Database", "space_group": "Amm2", "cell": {"a": 6.409, "b": 4.051, "c": 9.537}, "sites": [["Sc", "2a", 0, 0, 0], ["Hf", "2b", 0.5, 0, 0.1476], ["Ni", "2a", 0, 0, 0.2807], ["Ni", "2b", 0.5, 0, 0.8662], ["Ga", "4c", 0.2014, 0, 0.7082], ["Ga", "4c", 0.299, 0, 0.4384]]}}, "values": {"formation_energy_eV_per_atom": -0.644, "energy_above_hull_meV_per_atom": 0, "cohesive_energy_eV_per_atom": 4.53, "band_gap_eV": 0.0, "states_at_fermi_level_per_eV_per_atom": 0.23, "unenhanced_sommerfeld_coefficient_mJ_per_K2_per_mol_of_atoms": 0.55, "density_g_per_cm3": 8.53, "volume_Å3_per_atom": 15.08, "magnetic_order": "none", "formation_energy_with_spin_orbit_eV_per_atom": -0.643, "band_gap_with_spin_orbit_eV": 0.0, "states_at_fermi_level_with_spin_orbit_per_eV_per_atom": 0.23, "dimensions_of_bonding": 3, "is_polar": true, "nearest_neighbours_Å": {"Ni–Ga": 2.42, "Hf–Ni": 2.66, "Sc–Ni": 2.66}, "neighbours": {"Sc": "3 Ni (1 at 2.66 and 2 at 2.89 Å), 10 Ga (4 at 2.82, 2 at 3.02 and 4 at 3.11 Å) and 2 Hf at 3.47 Å [2 more Ni at 3.39 Å]", "Hf": "3 Ni (1 at 2.66 and 2 at 2.89 Å), 10 Ga (4 at 2.82, 2 at 3.01 and 4 at 3.11 Å) and 2 Sc at 3.47 Å [2 more Ni at 3.39 Å]", "Ni1": "6 Ga (2 at 2.42 and 4 at 2.47 Å) and 3 Sc (1 at 2.66 and 2 at 2.89 Å)", "Ni2": "6 Ga (2 at 2.42 and 4 at 2.47 Å) and 3 Hf (1 at 2.66 and 2 at 2.89 Å)", "Ga1": "3 Ni (1 at 2.42 and 2 at 2.47 Å), 2 Ga at 2.54 and 2.64 Å, 2 Hf at 2.82 Å and 3 Sc (1 at 3.02 and 2 at 3.11 Å) [2 more Ga at 3.03 Å]", "Ga2": "3 Ni (1 at 2.42 and 2 at 2.47 Å), 2 Ga at 2.54 and 2.64 Å, 2 Sc at 2.82 Å and 3 Hf (1 at 3.01 and 2 at 3.11 Å) [2 more Ga at 3.03 Å]"}, "shortest_distances_of_other_pairs_Å": {"Ni–Ni": 3.84}, "lowest_mixture_of_other_formulas": [{"formula": "HfNiGa2", "space_group": "I4mm", "share_of_atoms": 0.5, "formation_energy_eV_per_atom": -0.576, "structure_is_from": "the Materials Project"}, {"formula": "ScNiGa2", "space_group": "Cmcm", "share_of_atoms": 0.5, "formation_energy_eV_per_atom": -0.686, "structure_is_from": "the Materials Project"}], "energy_above_that_mixture_meV_per_atom": -13}, "notes_on_the_results": {"notes": ["The formation energy is relative to hcp Sc (ferromagnetic in r²SCAN, unlike the real metal; the moments lower that metal by about 40 meV per Sc atom), hcp Hf, ferromagnetic fcc Ni and α-Ga.", "The relaxed crystal is itself among the listed phases, one from OQMD.", "No lower state came from starting with parallel spins."]}, "run_times": {"relaxation_and_ground_state": ["The learned potential PET-OMat, first guess at the structure, which DFT may not use (8 atoms): 12 s on 4 vCPUs (AMD EPYC).", "r²SCAN single point, 5 runs (8 atoms): from 15 s (300 k-points, light settings) to 38 s (800 k-points) on 4 vCPUs (AMD EPYC), summing to 2.3 min.", "r²SCAN relaxation (8 atoms, 288 k-points, 6 steps): 15 s on 16 vCPUs (AMD EPYC).", "r²SCAN single point with band energies (8 atoms, 432 k-points, bands at 330 k-points): 21 s on 16 vCPUs (AMD EPYC).", "r²SCAN single point with density of states (8 atoms, 162 k-points, 1,296-point k-mesh for the density of states): 35 s on 4 vCPUs (AMD EPYC).", "r²SCAN+SOC single point with density of states (8 atoms, 162 k-points, 1,296-point k-mesh for the density of states): 53 s on 16 vCPUs (AMD EPYC).", "Together these used 36 vCPU-minutes."]}}